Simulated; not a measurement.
{"formula": "LaYS3", "space_group": "Pnma", "property": "band gap", "method": {"name": "HSE06, without phonons or spin–orbit coupling, but for the values that name the coupling", "program": "dft", "known_error": "In our tests on 150 semiconductors to which it gave 1 to 4 eV, HSE06 missed the measured gap by 0.3 eV on average, and was up to about 1 eV too narrow in ionic ones."}, "notes": ["Coordinates of k are in the reciprocal axes of the conventional cell."], "caution": "The crystal's structure or ground state is in some doubt; see the notes after the results.", "structure": {"cell": {"a": 7.423, "b": 9.981, "c": 6.764}, "sites": [["La", "4c", 0.0918, 0.25, 0.4653], ["Y", "4a", 0, 0, 0], ["S", "4c", 0.4458, 0.25, 0.6426], ["S", "8d", 0.1869, 0.5704, 0.6777]], "relaxed_in": "r²SCAN+rVV10", "starting_structure": "a guess, made by putting other elements into another crystal's structure, and relaxing or resizing it with learned potentials"}, "values": {"band_gap_eV": 3.26, "gap_type": "indirect", "valence_top_at": "Γ", "conduction_bottom_at": "zone-boundary point k = (0.5, 0, 0.5)", "least_direct_gap_eV": 3.4, "least_direct_gap_at": "Γ", "band_gap_with_spin_orbit_eV": 3.26}, "measured": ["Measured on LaS3Y (P21/m): band gap 2.0 eV (at an unstated temperature)."], "ground_state": {"method": "r²SCAN+rVV10", "program": "dft", "energy_above_hull_meV_per_atom": 26, "band_gap_eV": 2.64, "magnetic_order": "none"}, "notes_on_the_results": {"notes": ["Spin–orbit coupling doesn't change the gap in r²SCAN on this structure, and so is taken not to change HSE06's.", "The remaining notes are on the crystal's structure and ground state.", "The crystal lies 26 meV per atom above another structure of this formula, one from the Materials Project in space group P2_1/m."]}, "run_times": {"this_property": ["HSE06 single point with band energies (20 atoms, 24 k-points, bands at 4 k-points): 24 s on 32 vCPUs (AMD EPYC).", "r²SCAN single point, 2 runs (20 atoms): 16 s (24 k-points) and 25 s (90 k-points) on 4 vCPUs (AMD EPYC).", "r²SCAN single point with band energies (20 atoms, 24 k-points, bands at 42 k-points): 13 s on 16 vCPUs (AMD EPYC).", "r²SCAN single point with band energies (20 atoms, 24 k-points, bands at 4 k-points): 16 s on 4 vCPUs (AMD EPYC).", "r²SCAN+SOC single point with band energies (20 atoms, 24 k-points, with a search for the band edges over many further k-points): 25 s on 16 vCPUs (AMD EPYC).", "Together these used 27 vCPU-minutes.", "Of these, the runs added for a study of the band edges with spin–orbit coupling (methods run: r²SCAN, r²SCAN+SOC) used 14 vCPU-minutes.", "A calculation may also rest on runs that weren't added for it."]}}